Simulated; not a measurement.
{"material": "amorphous As₄₂Ge₁₈Te₄₀", "nominal_atomic_percent": {"As": 42.0, "Ge": 18.0, "Te": 40.0}, "how_its_cells_were_made": "A learned potential (a NEP) cooled 6 melts of about 100 atoms (starting temperature 1200 K) at 0.7 K/ps, under 0.3 GPa, and another, PET-MAD, annealed them. VASP, in r²SCAN+rVV10 without spin, then relaxed each glass's atoms and volume at 0 K. The melts were cooled under a load, which was chosen to bring six trial glasses near their measured densities. So fast a quench leaves more disorder than a real glass has, and the composition may really crystallise or unmix.", "cells": 6, "density": {"method": "The volume that VASP's r²SCAN+rVV10 gave after the learned potential's quench.", "known_error": "It was about 4% under the measured density in 32 chalcogenide glasses and films.", "g_per_cm3": 5.16}, "thermal_conductivity": {"method": "Calculated by the harmonic theory of Allen and Feldman, in r²SCAN+rVV10 without spin, by our plane-wave PAW DFT code. That relaxed each cell's atoms again at its volume, to 0.003 eV/Å, and found its force constants by perturbation theory, at 300 eV and Γ. They were interpolated to 4×4×4 wavevectors, with the long-ranged forces of the Born charges. A mode's diffusivity sums its couplings to the others by the heat flux, and we gave that sum's delta function a Gaussian's standard deviation of 0.36 to 0.37 meV, which is four spacings of the lower half of the modes. The modes have Bose–Einstein statistics, and the structure is frozen at every temperature. Anharmonicity, the long free paths of sound waves, any electrons' heat and a film's interfaces are left out.", "known_error": "It usually reads low, and it failed its check on changes. For about 35 chalcogenide glasses and films at room temperature, it gave a median of about 0.75 of the measured value, and 0.6 to 1.15 for eight in ten. Most bulk selenides read about 0.7, as did Ge₂Sb₂Te₅, the best-measured film, while one laboratory's films and two Te-rich glasses mostly read high. It followed the changes among bulk Ge–Ga–Se glasses, but among like tellurides it did worse than assuming none. Other temperatures are unchecked, and many such glasses soften or crystallise below 600 K.", "numerical_tests": "In tests on about ten chalcogenide cells, another k-point moved the value at 300 K by up to 4%, and the recommended 500 eV by about 1% at most. Leaving out the Born charges' forces lowered it by 2 to 6%. VASP's force constants, with our own sum, gave 7% more in one cell. Twice the atoms moved GeSe₂'s by −1 ± 3%.", "at_300_k_w_per_m_k": 0.136, "its_standard_error_over_the_cells": 0.002, "by_cell_at_300_k_w_per_m_k": {"1": 0.136, "2": 0.141, "3": 0.136, "4": 0.129, "5": 0.14, "6": 0.131}, "thermal_diffusivity_at_300_k_mm2_per_s": 0.105, "by_temperature_w_per_m_k": {"100 K": 0.125, "150 K": 0.131, "200 K": 0.134, "250 K": 0.135, "300 K": 0.136, "400 K": 0.136, "500 K": 0.137, "600 K": 0.137}}, "minimum_thermal_conductivity": {"method": "Cahill and Pohl's formula, for comparison, with the speeds of sound from Voigt's averages of VASP's r²SCAN+rVV10 elastic constants. For those a learned potential proposed how the ions follow a strain.", "known_error": "It reads high. For about 35 chalcogenides, the value at 300 K was a median 1.3 times the measured one, and 1.1 to 2.1 for eight in ten. Such cells' Young's moduli average about 14% under the measured ones, so the speeds are probably a little low.", "longitudinal_and_transverse_speeds_km_per_s": [2.42, 1.34], "at_300_k_w_per_m_k": 0.28, "at_high_temperature_w_per_m_k": 0.29}, "thermodynamics": {"method": "Our harmonic sums over the same r²SCAN+rVV10 modes of our DFT code, at constant volume.", "known_error": "They weren't checked against measurements. They leave out anharmonicity, expansion, the glass transition and the configurational entropy.", "heat_capacity_j_per_g_k": {"100 K": 0.191, "150 K": 0.223, "200 K": 0.238, "250 K": 0.246, "300 K": 0.25, "400 K": 0.255, "500 K": 0.257, "600 K": 0.258}, "vibrational_entropy_at_300_k_j_per_k_and_mole_of_atoms": 43.0, "zero_point_energy_mev_per_atom": 24.1}, "vibrations": {"method": "Our sums over the same harmonic r²SCAN+rVV10 modes and Allen–Feldman diffusivities of our DFT code, with the cells pooled. A participation ratio is 1 where all atoms share a mode's energy equally.", "known_error": "They weren't checked against measurements. In four cells of various glasses, VASP's wavenumbers agreed within about 5 cm⁻¹ (root mean square). So small a cell describes the lowest band poorly, and overstates a localised mode's participation ratio.", "columns": ["per cent of the modes", "their mean diffusivity in mm²/s", "per cent of the conductivity at 300 K", "their mean participation ratio at Γ", "per cent of the infrared intensity at Γ, by the Born charges of every cell"], "by_wavenumber_per_cm": {"0 to 20": [2.1, 0.508, 10.7, 0.28, 0.6], "20 to 40": [9.4, 0.27, 25.4, 0.39, 3.3], "40 to 60": [12.4, 0.199, 24.4, 0.41, 5.3], "60 to 80": [12.7, 0.147, 18.5, 0.43, 7.9], "80 to 100": [10.1, 0.096, 9.4, 0.4, 5.3], "100 to 120": [5.4, 0.05, 2.7, 0.26, 5.2], "120 to 140": [4.5, 0.023, 1.0, 0.15, 6.4], "140 to 160": [3.8, 0.019, 0.7, 0.12, 7.1], "160 to 180": [4.7, 0.019, 0.8, 0.1, 9.7], "180 to 200": [7.9, 0.024, 1.7, 0.14, 13.1], "200 to 220": [10.0, 0.026, 2.4, 0.18, 15.9], "220 to 240": [9.4, 0.02, 1.7, 0.14, 12.0], "240 to 260": [5.5, 0.013, 0.6, 0.09, 6.3], "260 to 280": [2.0, 0.004, 0.1, 0.04, 1.7], "280 to 300": [0.1, 0.0, 0.0, 0.03, 0.0]}}, "dielectric_response": {"method": "Perturbation theory in r²SCAN+rVV10 by our DFT code, on one shifted k-point, with the ions' part from the harmonic modes at Γ. One soft mode can dominate that part in a cell, so these are medians over every cell.", "known_error": "These weren't checked against measurements, and defect levels in a quenched cell's gap can inflate them. In 99 chalcogenide cells the electronic constant was a median 6% above that of a method in VASP, and the static one 9%. In every cell, the program warned that the k-points may be too few for this response.", "electronic_dielectric_constant": 15.2, "static_dielectric_constant": 22.7, "mean_born_charges_e": {"As": 0.14, "Ge": 1.91, "Te": -1.03}}, "run_times": ["r²SCAN+rVV10 relaxation, perturbation theory with a field and Allen–Feldman sums in our DFT code, 6 runs (100 atoms): 972 to 1,457 s each on 16 vCPUs (AMD EPYC)."]}